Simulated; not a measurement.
{"formula": "W3Te4Se2", "space_group": "P-6m2", "property": "refractive index and optical absorption", "method": {"name": "r²SCAN with spin–orbit coupling, by independent particles, with the shift that would give HSE06's gap without the coupling, and without excitons, local fields or phonons", "program": "dft", "known_error": "In our tests it missed 15 measured gaps of compounds of Tl, Pb or Bi by 0.4 eV on average, mostly too low, and eight refractive indices were 4% too high."}, "notes": ["Each transition is smeared by 0.1 eV, which limits how well an onset is placed.", "The remaining notes are on the crystal's structure and ground state.", "The ground state's two gaps alone don't show whether spin–orbit coupling has inverted the bands.", "With spin–orbit coupling a gap in r²SCAN+rVV10 is usually too narrow, unless the bands are inverted, so it needn't be nearer the real one than the gap without."], "caution": "The crystal's structure or ground state is in some doubt; see the notes after the results.", "values": {"refractive_index_at_long_wavelengths": 3.68, "electronic_permittivity": 13.5, "refractive_index_at_589_nm": 4.12, "refractive_index_at_589_nm_by_polarisation": {"across c": 4.42, "along c": 3.52}, "birefringence_at_long_wavelengths": 0.838, "birefringence_at_589_nm": 0.9, "abbe_number": null, "onset_of_direct_absorption_at_1_per_μm_eV": 1.22, "onset_above_band_gap_eV": 0.78, "onset_of_direct_absorption_at_10_per_μm_eV": 1.66, "direct_absorption_at_589_nm_per_μm": 22, "efficiency_of_an_ideal_solar_cell_0.5_μm_thick_by_direct_absorption_percent": 6.9}, "structure": {"cell": {"a": 3.451, "c": 21.527}, "sites": [["W", "1a", 0, 0, 0], ["W", "2h", "1/3", "2/3", 0.3166], ["Te", "2g", 0, 0, 0.2314], ["Te", "2g", 0, 0, 0.4018], ["Se", "2h", "1/3", "2/3", 0.075]], "relaxed_in": "r²SCAN+rVV10", "starting_structure": "a calculated one from the Alexandria database"}, "ground_state": {"method": "r²SCAN+rVV10", "program": "dft", "energy_above_hull_meV_per_atom": 62, "magnetic_order": "none"}, "notes_on_the_results": {"notes": ["Every transition is moved up by 0.26 eV, which without the coupling would make the least direct gap 0.71 eV, as in HSE06. The coupling narrows r²SCAN's least direct gap by 0.27 eV, to 0.18 eV, which the shift makes 0.44 eV. It narrows r²SCAN's band gap by 0.27 eV, and the same change turns the 0.71 eV in HSE06 into 0.44 eV.", "Direct absorption that is under 1 per μm, but can still matter in a thick piece, begins at the least direct gap of 0.44 eV.", "Some polarisation reaches 1 per μm at 1.19 eV, and at 1.73 eV all of them do, a spread of 0.54 eV. By axis, it is first reached at 1.19 eV across c and 1.73 eV along c.", "Up to 7 eV, the mean ε₂, smoothed by 0.1 eV, has peaks of 14 at 2.8 eV, 13 at 3.9 eV and 15 at 4.8 eV.", "Light of 589 nm lies above the direct gap, so the index there is the real part of a complex one, which we haven't tested and which can change fast with the wavelength. The mean index doesn't rise from 656 nm to 486, where it is 4.32 and 4.22, so it has no Abbe number.", "Sunlight (AM1.5G) offers 66.8 mA/cm² above the band gap of 0.44 eV, of which a film 500 nm thick on a mirror, with no reflection at its front, absorbs 41.3. With only the radiative loss of a perfect absorber with that gap, a film's efficiency would be 6.9%. That is as uncertain as the absorption near the edge.", "Without the coupling, by the same functional and shift, absorption would reach 1 per μm at 1.44 eV, which is 0.73 eV above its band gap of 0.71 eV; the spread between polarisations would be 0.57 eV; at 589 nm the absorption would be 20 per μm and the index 4.34; a film's efficiency would be 12.8%.", "Local fields would lower the index and the absorption most for light polarised perpendicular to its layers. In our tests on four layered semiconductors, that index less the one within the layers was 0.2 to 0.6 too high, so a large birefringence may be half the real one, and a small one many times too small or of the wrong sign. The shift exceeds the unshifted direct gap with the coupling, so the strength of the absorption near the edge is uncertain. The coupling could be strong enough here to have inverted the bands, which this crystal's symmetry wouldn't show. If it has, this isn't an ordinary insulator's spectrum.", "The onsets share the error of HSE06's gap. In our tests on 27 semiconductors to which it gave under 1 eV, HSE06 missed the measured gap by 0.2 eV on average.", "The remaining notes are on the crystal's structure and ground state.", "In r²SCAN+rVV10, a gap as narrow as this crystal's is often half the real one, or less."]}, "run_times": {"this_property": ["r²SCAN single point, 2 runs (9 atoms): 11 s (98 k-points) and 19 s (242 k-points) on 4 vCPUs (AMD EPYC).", "r²SCAN single point with band energies, 2 runs (9 atoms, 162 k-points): 17 s (bands at 18 k-points) and 29 s (bands at 80 k-points) on 4 vCPUs (AMD EPYC).", "HSE06 single point with band energies (9 atoms, 128 k-points, bands at 3 k-points): 51 s on 16 vCPUs (AMD EPYC).", "HSE06 single point (9 atoms, 128 k-points): 32 s on 16 vCPUs (AMD EPYC).", "r²SCAN+SOC single point with band energies (9 atoms, 128 k-points, with a search for the band edges over many further k-points): 14 s on 16 vCPUs (AMD EPYC).", "r²SCAN+SOC ground state and band symmetries (9 atoms, 128 k-points): 57 s on 16 vCPUs (AMD EPYC).", "r²SCAN+SOC single point with independent-particle optics (9 atoms, 200 k-points, 12,800-point k-mesh for the optics, 114 empty bands): 64 min on 32 vCPUs (AMD EPYC).", "r²SCAN single point with independent-particle optics (9 atoms, 200 k-points, 12,800-point k-mesh for the optics, 57 empty bands): 7.1 min on 16 vCPUs (AMD EPYC).", "r²SCAN single point with independent-particle optics (9 atoms, 200 k-points, 57 empty bands, k·p interpolation between the k-points): 9.2 min on 4 vCPUs (AMD EPYC).", "Together these used 37 vCPU-hours."]}}